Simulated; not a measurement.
{"material": "amorphous Si₇₉Mg₂₁ oxynitride with 8% N", "family": "silicate, aluminate and oxynitride glasses", "design": {"Al": 0, "Mg": 21, "Sr": 0, "La": 0, "Y": 0, "Sc": 0, "Ta": 0, "Ti": 0, "nitrogen": 8}, "nominal_atomic_percent": {"Si": 29.03, "Mg": 7.72, "O": 58.19, "N": 5.06}, "method": "A learned potential (a NEP fitted to r²SCAN) cooled 16 melts of about 400 atoms from 4098 K at 7 K/ps in LAMMPS. Anions were kept from pairing in the melts, and any percentage of N in the name is of the anions. The densities and neighbours are the potential's, at 300 K, over the 16 that stayed amorphous. The mean coordination counts the anions around a cation, which lie within 2.7 Å of Mg and 2.1 Å of Si, or 0.1 Å more for nitrogen. The neighbours are counted in the same way. The rest are means over small cells, which the potential quenched faster. r²SCAN in the DFT code relaxed the atoms without spin, in a cell whose volume the potential had set, and HSE06 was run on the result. A gap lies between a cell's highest filled and lowest empty levels at Γ, so tail and defect states count. The formation energy is from the elements' crystals and O₂ and N₂ molecules, with no correction. The quench is many orders of magnitude faster than any real melt's, and the glass has no hydrogen or pores, so a deposited film may be denser or lighter. This composition may crystallise, unmix or lose nitrogen when it is really melted.", "check_against_measurements": {"summary": "This method's density was compared with 56 measurements on bulk silicate, aluminate and oxynitride glasses, of which 23 were new after the potential's last refit. It was 4% low on average and 11% low at worst, in the only glass with Ta, and a change between two glasses was off by 3.7% (root mean square). Only one glass had Ti, and every one with nitrogen also had Mg, Sr, Sc, Y or La. The number density is the same quantity over the known mean mass, so it has the same errors. No deposited film was compared, and nor was any gap, formation energy or coordination number.", "properties": {"density": {"bar": "met", "least_change_taken_as_resolved": "8%"}, "number density": {"bar": "met", "least_change_taken_as_resolved": "8%"}}}, "density_g_per_cm3": {"mean": 2.426, "standard_error": 0.01}, "atoms_per_nm3": {"mean": 72.861, "standard_error": 0.313}, "mean_coordination": {"mean": 4.119, "standard_error": 0.004}, "formation_energy_ev_per_atom": {"mean": -2.726, "standard_error": 0.006}, "r2scan_gap_ev": {"mean": 4.014, "standard_error": 0.156}, "hse06_gap_ev": {"mean": 5.025, "standard_error": 0.185}, "each_glass_density_g_per_cm3": [2.448, 2.445, 2.448, 2.462, 2.414, 2.443, 2.389, 2.355, 2.47, 2.366, 2.353, 2.412, 2.494, 2.419, 2.456, 2.435], "neighbours": {"Mg": {"O": {"number": 4.219, "distance_angstrom": 2.086}, "N": {"number": 0.336, "distance_angstrom": 2.144}}, "Si": {"O": {"number": 3.554, "distance_angstrom": 1.632}, "N": {"number": 0.449, "distance_angstrom": 1.718}}}, "small_cells": {"asked": 6, "relaxed": 6, "with_hse06": 6, "whose_relaxation_ended_early": 0, "with_crystalline_order": 0}, "run_times": ["a learned potential's quench at 7 K/ps in LAMMPS, 4 melts to a run, 4 runs (400 atoms): 4,902 to 4,973 s each on 4 vCPUs (AMD EPYC).", "a learned potential's quench of 6 small cells in LAMMPS (79 atoms): 225 s on 4 vCPUs (AMD EPYC).", "r²SCAN relaxation, 6 runs (79 atoms): 14 to 69 s each on 16 vCPUs (AMD EPYC, Intel Xeon).", "r²SCAN single point, 6 runs (79 atoms): 6 to 14 s each on 16 vCPUs (AMD EPYC, Intel Xeon).", "HSE06 single point, 6 runs (79 atoms): 14 to 55 s each on 16 vCPUs (AMD EPYC, Intel Xeon)."]}